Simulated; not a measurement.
{"formula": "CsAuBr2F", "space_group": "I4/mmm", "property": "refractive index and optical absorption", "method": {"name": "r²SCAN+rVV10 by independent particles, moved to HSE06's gap, without excitons, local fields, phonons or spin–orbit coupling", "program": "dft", "known_error": "In our tests on 54 crystals with direct gaps over 1.2 eV, it missed the refractive index measured below the gap by 3% on average, while Abbe numbers were about a quarter too high, and absorption near the edge was often only half the measured."}, "notes": ["Coordinates of k are in the reciprocal axes of the conventional cell.", "The remaining notes are on the crystal's structure and ground state.", "The ground state's two gaps alone don't show whether spin–orbit coupling has inverted the bands."], "caution": "Some of these results are doubtful; see the notes after them.", "values": {"refractive_index_at_long_wavelengths": 4.57, "electronic_permittivity": 24.7, "refractive_index_at_589_nm": 1.13, "refractive_index_at_589_nm_by_polarisation": {"across c": 0.75, "along c": 1.87}, "birefringence_at_long_wavelengths": 4.133, "birefringence_at_589_nm": 1.117, "abbe_number": null, "onset_of_direct_absorption_at_1_per_μm_eV": 0.45, "onset_above_band_gap_eV": 0.02, "onset_of_direct_absorption_at_10_per_μm_eV": 0.45, "direct_absorption_at_589_nm_per_μm": 36, "efficiency_of_an_ideal_solar_cell_0.5_μm_thick_by_direct_absorption_percent": 11.2}, "structure": {"cell": {"a": 7.625, "c": 9.925}, "sites": [["Cs", "4d", 0, 0.5, 0.25], ["Au", "2a", 0, 0, 0], ["Au", "2b", 0, 0, 0.5], ["Br", "8h", 0.2319, 0.2319, 0], ["F", "4e", 0, 0, 0.2991]], "relaxed_in": "r²SCAN+rVV10", "starting_structure": "a calculated one from the Open Quantum Materials Database"}, "ground_state": {"method": "r²SCAN+rVV10", "program": "dft", "energy_above_hull_meV_per_atom": 61, "magnetic_order": "none"}, "notes_on_the_results": {"notes": ["Every transition is moved up by 0.24 eV, which makes the least direct gap 0.45 eV, as in HSE06. That is also its band gap, to within 0.02 eV.", "The transition across r²SCAN+rVV10's least direct gap, at a point near k = (0.48, 0, 0), is allowed: its Kane energy 2|p|²/m is 3.46 eV, as a mean over polarisations (5.2 across c and 0.00 along c).", "Some polarisation reaches 1 per μm at 0.45 eV, and at 2.41 eV all of them do, a spread of 1.96 eV. By axis, it is first reached at 0.45 eV across c and 2.41 eV along c.", "Up to 7 eV, the mean ε₂, smoothed by 0.1 eV, has peaks of 33 at 0.5 eV, 19 at 1.5 eV, 1.6 at 3.6 eV and 1.9 at 5.6 eV.", "Light of 589 nm lies above the direct gap, so the index there is the real part of a complex one, which we haven't tested and which can change fast with the wavelength. The mean index doesn't rise from 656 nm to 486, where it is 1.32 and 1.05, so it has no Abbe number.", "The mean indices, the absorption, its onsets and the efficiency are from n and k averaged over the three principal polarisations, whose permittivities are the eigenvalues of the complex tensor. The electronic permittivity is the mean of those eigenvalues in the static limit, and so needn't be the mean index squared. At 589 nm the three polarisations have indices of 0.75, 0.75 and 1.87, and coefficients 4πk/λ of 54, 54 and 0.39 per μm. Where the polarisations differ much, a real film or powder can be far from their mean, depending on its grains' size and orientation. For the first and second polarisations, ε₁ is negative, and a flat face would reflect 68% of the light, so the coefficient says how fast light dies away inside the crystal, and not how much of a beam is absorbed. Strong transitions at lower photon energies push at least one polarisation's ε₁ near or below zero there. Local fields and those transitions' lifetimes would move and weaken that resonance, so the values at this wavelength are only rough.", "Sunlight (AM1.5G) offers 66.8 mA/cm² above the band gap of 0.43 eV, of which a film 500 nm thick on a mirror, with no reflection at its front, absorbs 66.8. With only the radiative loss of a perfect absorber with that gap, a film's efficiency would be 11.2%. That is as uncertain as the absorption near the edge.", "The shift exceeds the gap that it corrects, so the strength of the absorption near the edge is uncertain. If p, d or f levels of Au form a band edge, spin–orbit coupling mixes them, which can shrink the spread between polarisations.", "Where absorption is strong near so narrow a direct gap, a small error in that gap changes the index greatly, even at long wavelengths. So the index, the permittivity and any birefringence may be far off.", "Spin–orbit coupling may invert these bands, which would make this spectrum's edge false.", "The onsets share the error of HSE06's gap. In our one test on a compound with trivalent Cu, Ag or Au, the mixed-valent AgO, HSE06's gap was a few tenths of an eV narrower than the measured one. But that measurement is probably of its wider, direct gap, so the test may show no error. HSE06 often overstates other metals' gaps between d levels.", "The remaining notes are on the crystal's structure and ground state.", "In r²SCAN+rVV10, a gap as narrow as this crystal's is often half the real one, or less."]}, "run_times": {"this_property": ["HSE06 single point with band energies, 3 runs (10 atoms, 75 k-points): from 35 s (bands at 5 k-points) to 53 s (bands at 16 k-points) on 16 vCPUs (Intel Xeon), summing to 2.1 min.", "r²SCAN+rVV10 single point with independent-particle optics (10 atoms, 5×5×5 k-mesh, 101 bands, k·p interpolation between the k-points): 69 s on 4 vCPUs (Intel Xeon).", "r²SCAN+rVV10 single point with independent-particle optics (10 atoms, 5×5×5 k-mesh, 1 k-point for the optics, 14 empty bands): 13 s on 4 vCPUs (AMD EPYC).", "Together these used 39 vCPU-minutes."]}}